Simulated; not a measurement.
{"formula": "Mg2NbPd3", "space_group": "P4/mmm", "property": "relaxed structure and formation energy", "method": {"name": "r²SCAN", "program": "dft", "known_error": "On alloys and other crystals with few anions or none in our tests, it missed measured formation enthalpies by 0.05 eV per atom and volumes by 1.5% on average. Its competing phases and elements may have used any of our builds. Put on one zero, their energies agreed within 0.13 meV per atom in nine of ten, but about one magnetic run in fifty ended in another state."}, "notes": ["A learned potential took the relaxation's first steps, and DFT finished it. No distortion of lower symmetry was looked for, except any that an order of spins or orbitals brings, so the crystal may be unstable against one.", "The hull is built from a list of measured and predicted phases of these elements, in the same method. Most of those were relaxed by a learned potential and then loosely by DFT, which in a few left the potential's cell as it was.", "In our tests the cohesive energies of 22 transition metals missed by 0.4 eV per atom on average, and a compound carries its elements' errors in proportion.", "The states at the Fermi level are averaged over about 0.1 eV.", "A label such as Pd1 counts that element's sites, in the structure's order.", "The formation energy is relative to hcp Mg, bcc Nb and fcc Pd (ferromagnetic in r²SCAN, unlike the real metal; the moments lower that metal by about 10 meV per Pd atom).", "Our list of phases has no other structure of this formula, so none was compared."], "structure": {"cell": {"a": 2.934, "c": 10.976}, "sites": [["Mg", "2g", 0, 0, 0.3386], ["Nb", "1a", 0, 0, 0], ["Pd", "1d", 0.5, 0.5, 0.5], ["Pd", "2h", 0.5, 0.5, 0.1756]], "relaxed_in": "r²SCAN", "before_relaxation": {"source": "a calculated one from the Alexandria database", "space_group": "P4/mmm", "cell": {"a": 2.951, "c": 11.137}, "sites": [["Mg", "2g", 0, 0, 0.3384], ["Nb", "1a", 0, 0, 0], ["Pd", "1d", 0.5, 0.5, 0.5], ["Pd", "2h", 0.5, 0.5, 0.1741]]}}, "values": {"formation_energy_eV_per_atom": -0.555, "energy_above_hull_meV_per_atom": 36, "cohesive_energy_eV_per_atom": 4.25, "band_gap_eV": 0.0, "states_at_fermi_level_per_eV_per_atom": 0.38, "unenhanced_sommerfeld_coefficient_mJ_per_K2_per_mol_of_atoms": 0.9, "density_g_per_cm3": 8.1, "volume_Å3_per_atom": 15.75, "magnetic_order": "none", "dimensions_of_bonding": 3, "is_polar": false, "nearest_neighbours_Å": {"Mg–Pd": 2.73, "Nb–Pd": 2.83}, "neighbours": {"Mg": "8 Pd (4 at 2.73 and 4 at 2.74 Å) and 4 Mg at 2.93 Å [cuboctahedron]", "Nb": "8 Pd at 2.83 Å and 4 Nb at 2.93 Å [cuboctahedron]", "Pd1": "8 Mg at 2.73 Å and 4 Pd at 2.93 Å [cuboctahedron]", "Pd2": "4 Mg at 2.74 Å, 4 Nb at 2.83 Å and 4 Pd at 2.93 Å [cuboctahedron]"}, "shortest_distances_of_other_pairs_Å": {"Mg–Nb": 3.72}, "lowest_mixture_of_other_formulas": [{"formula": "MgPd", "space_group": "Pm-3m", "share_of_atoms": 0.667, "formation_energy_eV_per_atom": -0.717, "structure_is_from": "the Materials Project"}, {"formula": "NbPd2", "space_group": "Immm", "share_of_atoms": 0.167, "formation_energy_eV_per_atom": -0.436, "structure_is_from": "the Materials Project"}, {"formula": "Nb2Pd", "space_group": "Fmmm", "share_of_atoms": 0.167, "formation_energy_eV_per_atom": -0.244, "structure_is_from": "the Materials Project"}], "energy_above_that_mixture_meV_per_atom": 36}, "notes_on_the_results": {"notes": ["No lower state came from starting with parallel or opposed spins."]}, "run_times": {"relaxation_and_ground_state": ["The learned potential PET-MAD, first guess at the structure, which DFT may not use (6 atoms): 11 s on 4 vCPUs (AMD EPYC).", "r²SCAN single point, 12 runs: from 7 s (6 atoms, 400 k-points, light settings) to 24 s (12 atoms, 200 k-points, spin-polarised, light settings) on 4 vCPUs (AMD EPYC), summing to 2.6 min.", "r²SCAN relaxation (6 atoms, 392 k-points, 5 steps): 19 s on 4 vCPUs (AMD EPYC).", "r²SCAN relaxation (6 atoms, 864 k-points, 6 steps): 10 s on 16 vCPUs (AMD EPYC).", "r²SCAN single point with band energies (6 atoms, 484 k-points, bands at 207 k-points): 18 s on 4 vCPUs (AMD EPYC).", "Together these used 16 vCPU-minutes."]}}